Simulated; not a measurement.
{"formula": "Tl2InNpBr8", "space_group": "P2/m", "property": "electric field gradients and quadrupole couplings", "method": {"name": "r²SCAN+U (U = 1 eV on Np)", "program": "dft", "known_error": "In our tests on 74 crystals, none a known magnet or with a U, 83 quadrupole couplings lay typically 10% from the measured ones, but small ones can be far off, and in four salts with nearly degenerate d orbitals Fe's Mössbauer splittings were mostly 1.6 to 3 times too large."}, "notes": ["The gradients are for atoms at rest. Vzz is the tensor's principal value of largest size. A coupling is the size of eQVzz/h, for the isotope's tabulated quadrupole moment Q (Stone, IAEA, INDC(NDS)-0833, 2021). A site's number counts its element's sites in the structure's order.", "Spin–orbit coupling is left out, which can move the gradients at and beside Tl, In and Np. In our tests it moved some heavy elements' by next to nothing, and Bi's in Bi₂Se₃ by over half.", "We haven't compared a gradient at Tl with measurement, so the known error doesn't cover it.", "The gradients are those of the magnetic state, whose order, uneven filling of the orbitals or slight distortion can give a site a gradient or an asymmetry that the structure's symmetry forbids. Where it makes a site's atoms differ, the largest is given. An NQR line leaves out the hyperfine field of that order, which would split it.", "The remaining notes are on the crystal's structure and ground state.", "The ground state's moments on neptunium are the spins alone, without the orbital moments that spin–orbit coupling brings. The real moments on neptunium, and their order, may be quite different, or they may vanish.", "With spin–orbit coupling a gap in r²SCAN+U is usually too narrow, so it needn't be nearer the real one than the gap without.", "r²SCAN+U can choose the wrong magnetic order, or give one to a crystal that really has none."], "caution": "Some of these results are doubtful; see the notes after them.", "structure": {"cell": {"a": 6.979, "b": 8.587, "c": 7.491, "beta": 91.66}, "sites": [["Tl", "2i", 0, 0.2378, 0], ["In", "1g", 0.5, 0, 0.5], ["Np", "1h", 0.5, 0.5, 0.5], ["Br", "2m", 0.3136, 0, 0.1992], ["Br", "2n", 0.2731, 0.5, 0.1719], ["Br", "4o", 0.2657, 0.2384, 0.6261]], "relaxed_in": "r²SCAN+U (U = 1 eV on Np)", "starting_structure": "a calculated one from the Alexandria database"}, "values": {"sites": {"Tl": {"Vzz_1e21_V_per_m2": 7.75, "asymmetry": 0.78}, "In": {"Vzz_1e21_V_per_m2": -13.8, "asymmetry": 0.14, "isotope": "115In", "quadrupole_coupling_size_MHz": 257, "highest_NQR_line_MHz": 42.8}, "Np": {"Vzz_1e21_V_per_m2": null}, "Br1": {"Vzz_1e21_V_per_m2": 39.7, "asymmetry": 0.07, "Vzz_axis": "towards a neighbouring In", "isotope": "79Br", "quadrupole_coupling_size_MHz": 296, "highest_NQR_line_MHz": 148}, "Br2": {"Vzz_1e21_V_per_m2": 10.7, "asymmetry": 0.66, "Vzz_axis": "towards a neighbouring Np", "isotope": "79Br", "quadrupole_coupling_size_MHz": 79.8, "highest_NQR_line_MHz": 42.7}, "Br3": {"Vzz_1e21_V_per_m2": -19.4, "asymmetry": 0.82, "Vzz_axis": "at 87° to its shortest bond (to In)", "isotope": "79Br", "quadrupole_coupling_size_MHz": 145, "highest_NQR_line_MHz": 80.1}}}, "ground_state": {"method": "r²SCAN+U", "program": "dft", "energy_above_hull_meV_per_atom": 75, "magnetic_order": "ferromagnetic", "kind_of_order_is_decided_in_this_method": false}, "notes_on_the_results": {"notes": ["In 10²¹ V/m², Vzz comes out as +21.8 (asymmetry 0.10) at Np. That isn't given as a value, since the f shell may be partly filled, and this calculation can't be relied on for which of its orbitals are filled.", "By Löwdin's projections, Br1's p orbital along the axis of Vzz holds 1.55 electrons, and the two across it 1.90 each on average; Br2's p orbital along the axis of Vzz holds 1.71 electrons, and the two across it 1.84 each on average; Br3's p orbital along the axis of Vzz holds 1.90 electrons, and the two across it 1.72 each on average. These counts move charge from anions to cations, so they compare only between sites with like neighbours, and to about 0.03 electron. In our tests such counts followed large changes of a gradient, but not always those of about 10%.", "Where the asymmetry is near 1, Vzz's sign and axis say little.", "The remaining notes are on the crystal's structure and ground state.", "The magnetic order is undecided, since the lowest states are too close to rank with confidence.", "The gap depends on the order: in r²SCAN+U and on the same k-points, another state, with opposed spins and no net moment, has a gap that is 0.05 eV wider.", "The electrons with a U may settle in several states, and this is the lowest that a search found in this cell."]}, "run_times": {"this_property": ["r²SCAN+U single point with electric field gradients (12 atoms, 96 k-points, spin-polarised): 27 s on 16 vCPUs (AMD EPYC).", "r²SCAN+U single point (12 atoms, 96 k-points, spin-polarised): 30 s on 16 vCPUs (AMD EPYC).", "Together these used 15 vCPU-minutes."]}}